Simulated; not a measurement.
{"what": "The passage of one Bi atom through graphene with no defect.", "series": ["Metals through graphene with no defect (the metal changes)", "Bi through openings in graphene (the opening changes)", "Bi through sheets with no defect (the sheet changes)"], "method": "Plane-wave PAW DFT in our DFT code, with a smooth cutoff about 390 eV, Gaussian smearing of 0.05 eV, a dipole correction and a search for lower electronic states at each minimum and top. Structures, and every value that names no other method, are from r²SCAN+rVV10 on a shifted 2×2 k-mesh, at its own lattice constant. The values of HSE06+rVV10, rev-vdW-DF2, RPBE are single points at those structures, and not their own minima or saddles. HSE06's rVV10 has our DFT code's own fitted damping. RPBE has no dispersion. Each value under energies includes the change that r²SCAN+rVV10 gave on a shifted 4×4 k-mesh. The periodic cell is neutral, with one guest, and the sheet free-standing, with no substrate, metal film or field. Energies are static, with no zero-point or thermal terms, and with collinear spin and no spin–orbit coupling.", "search": "The learned potential PET-MAD-S 1.6 proposed the structures: it dropped the atom on up to ten spots of each face (or of one, where they're alike) and put it at 16 random places in the sheet, all within 2.3 Å of the cell's middle, and relaxed 5 ways through, of which 1 had its minima relaxed in DFT. The minima and tops given here were then relaxed in r²SCAN+rVV10, with every atom free and the cell fixed, the tops by a climbing elastic band. The atom was also dropped on any of the usual sites that those lacked in r²SCAN+rVV10 itself. The path is the lowest over all those hops, which may be joined through copies by symmetry. Hops that looked far lower than the highest weren't climbed. No path was tried on which the atom stays behind in place of one of the sheet's, so a lower route may exist. The landings and the path were chosen on the coarser k-mesh. In choosing the deepest minimum, two more within 0.15 eV of the lowest were also compared on the finer one.", "lab_check": "The barriers are unchecked, as we found no measured one for a metal's passage through a known opening. Against related measurements, mostly on supported sheets or bulk crystals, r²SCAN+rVV10 missed two of our marks. Taking a top under the free atom's energy plus 0.3 eV as passable, it gave 4 of 5 reported outcomes (3 of them inferred with DFT's help), but not the only one that was blocked, Au at bilayer silica. For K on graphene it gave a binding 46% (0.46 eV) stronger, and a height just over 7% lower, than those on graphite, against marks of 25% and 7%. It met our marks on 6 bond lengths in graphene's holes (1.2% off on average; 4 are EXAFS fits of N-doped carbon powders) and on adatoms' sites and magnetism (5 of 6 right, but not Co's site).", "known_errors": "The search can miss a lower path or minimum. A second one, with other random starts and twice the effort, moved 5 of 58 random cases' barriers by over 0.1 eV: one down by 0.4 eV (53%), and four up by 8 to 14%. Another learned potential led DFT to a barrier over 0.1 eV lower in 2 of 27 (by 4 to 5%), and to such a deeper minimum in 1 of 28 (by 7% of its binding). Cells about twice as large moved 10 barriers by 0.05 eV on average (1.5% of their mean, but 45% of the smallest), and their binding energies by up to 7%, though the cases that depend most on the k-mesh weren't among them. In 4 cases VASP, on the same structures, differed by up to 0.02 eV in the barrier (at most 8%) and up to 0.13 eV in the binding energy (29% of that one).", "definitions": "A minimum counts if the guest has pulled none of the sheet's atoms from its place, or else only where no other was found. A landing is the lowest such one that an atom dropped from that side relaxed into, which can lie within the sheet, or at which the proposed paths stopped at over 0.5 Å from the middle on that side, if the way from there has the same top. A barrier is the path's top over that landing, so it leaves out the energy to get away again afterwards. The binding energy is the free atom's and the empty sheet's, less that of the deepest minimum that counts, which needn't lie on the path. A height is over the sheet's middle plane, as that lies about the atom. The solid metal is rhombohedral Bi.", "empty_sheet": {"cell": "C72", "unstrained_lattice_constant_A": 2.455, "faces_are_alike": true, "widest_straight_channel_radius_to_the_nuclei_A": 1.42, "buckling_A": 0.02, "cell_moment_muB": {"r²SCAN+rVV10": 0.0, "HSE06+rVV10": 0.0, "rev-vdW-DF2": 0.0, "RPBE": 0.0}, "work_function_of_the_upper_face_eV": 4.26}, "free_atom_moment_muB": {"r²SCAN+rVV10": 3.0, "HSE06+rVV10": 3.0, "rev-vdW-DF2": 3.0, "RPBE": 3.0}, "energies": {"barrier_from_above_eV": {"r²SCAN+rVV10": 13.95, "HSE06+rVV10": 14.26, "rev-vdW-DF2": 13.14, "RPBE": 13.27}, "binding_energy_eV": {"r²SCAN+rVV10": 0.18, "HSE06+rVV10": 0.2, "rev-vdW-DF2": 0.18, "RPBE": -0.11}, "top_over_the_free_atom_eV": {"r²SCAN+rVV10": 13.78, "HSE06+rVV10": 14.06, "rev-vdW-DF2": 12.95, "RPBE": 13.39}, "deepest_minimum_over_the_solid_metal_eV": {"r²SCAN+rVV10": 2.37}, "top_over_the_solid_metal_eV": {"r²SCAN+rVV10": 16.32}}, "agreement": {"barrier_from_above": "The 4 functionals span 1.12 eV (8% of r²SCAN+rVV10's value), and agree on the sign.", "binding_energy": "The 4 functionals span 0.31 eV (172% of r²SCAN+rVV10's value), and differ in sign.", "top_over_the_free_atom": "The 4 functionals span 1.11 eV (8% of r²SCAN+rVV10's value), and agree on the sign."}, "rates": {"about": "log₁₀ of the passages a second of an atom at the upper landing, by Arrhenius's law with an assumed, and not calculated, attempt frequency of 10¹³ per second. It leaves out getting away on the far side, and the atom's leaving by easier ways.", "at_100_C": {"r²SCAN+rVV10": -175.4, "HSE06+rVV10": -179.6, "rev-vdW-DF2": -164.5, "RPBE": -166.2, "spread_in_decades": 15.1}, "at_400_C": {"r²SCAN+rVV10": -91.4, "HSE06+rVV10": -93.8, "rev-vdW-DF2": -85.4, "RPBE": -86.4, "spread_in_decades": 8.4}}, "landing_from_above": {"height_A": 3.58, "nearest_neighbours_A": {"C": [3.63, 3.67]}, "guest_hirshfeld_moment_muB": 2.84, "guest_bader_charge_e": 0.03, "largest_move_of_a_sheet_atom_A": 0.03, "cell_moment_muB": {"r²SCAN+rVV10": 3.0, "HSE06+rVV10": 3.0, "rev-vdW-DF2": 3.0, "RPBE": 3.0}, "work_function_of_the_upper_face_eV": 4.33}, "top_of_the_path": {"height_A": 0.0, "nearest_neighbours_A": {"C": [2.1, 2.1, 2.4, 2.41, 2.44]}, "guest_hirshfeld_moment_muB": 0.45, "guest_bader_charge_e": 1.29, "sheet_bonds_opened": ["C–C from 1.42 to 3.90 Å", "C–C from 1.42 to 3.90 Å"], "largest_move_of_a_sheet_atom_A": 2.6, "cell_moment_muB": {"r²SCAN+rVV10": 3.0, "HSE06+rVV10": 3.0, "rev-vdW-DF2": 2.35, "RPBE": 2.83}, "about_the_moments": "On the finer k-mesh r²SCAN+rVV10 gives the cell 2.76 μB, so these moments, and the splitting of any levels, come partly from the coarser one.", "work_function_of_the_upper_face_eV": 4.64, "energy_of_bending_the_sheet_alone_eV": 15.35}, "path": {"about": "From above to below, in r²SCAN+rVV10, without the finer mesh. Energies count from the landing from above, and the images' include the smearing's entropy.", "steps": [{"minimum_eV": 0.0, "height_A": 3.58, "nearest_neighbours_A": {"C": [3.63, 3.67]}}, {"hop": "climbed", "top_eV": 13.99, "images_height_A": [3.58, 3.57, 2.19, 3.51, 1.87, 0.0, -2.25, -3.16, -3.58], "images_eV": [0.0, 0.29, 8.91, 0.3, 9.62, 13.99, 7.58, 0.54, 0.0], "images_cell_moment_muB": [3.0, 3.0, 1.0, 3.0, 1.0, 3.0, 1.0, 3.0, 3.0], "its_dips_relaxed": [{"minimum_eV": 0.0, "height_A": 3.66, "nearest_neighbours_A": {"C": [3.75, 3.84, 3.9]}}]}, {"minimum_eV": 0.0, "height_A": -3.58, "nearest_neighbours_A": {"C": [3.63, 3.67]}}]}, "structures": {"about": "Cartesian positions in Å, from r²SCAN+rVV10, of the guest and of 24 of the sheet's atoms about its way.", "cell": [[14.728, 0.0, 0.0], [-7.364, 12.755, 0.0], [0.0, 0.0, 14.0]], "empty": ["C 0.00 1.42 0.00", "C 1.23 0.71 0.01", "C -1.23 3.54 0.00", "C 0.00 2.83 0.00", "C 2.45 -2.83 0.00", "C 1.23 -0.71 0.01", "C 2.45 -1.42 0.01", "C 2.45 1.42 0.01", "C 3.68 0.71 0.01", "C 1.23 3.54 0.00", "C 2.45 2.83 0.01", "C 3.68 -0.71 0.01", "C -3.68 0.71 0.00", "C -2.45 -2.83 0.00", "C -1.23 -3.54 0.00", "C -3.68 -0.71 0.00", "C -2.45 -1.42 0.00", "C -2.45 1.42 0.00", "C -1.23 0.71 0.00", "C -2.45 2.83 -0.01", "C 0.00 -2.83 0.01", "C 1.23 -3.54 0.00", "C -1.23 -0.71 0.00", "C 0.00 -1.42 0.01"], "landing_from_above": ["Bi -0.52 1.11 3.56", "C 0.00 1.42 -0.02", "C 1.23 0.71 -0.02", "C -1.23 3.54 -0.01", "C 0.00 2.84 -0.02", "C 2.45 -2.83 0.00", "C 1.23 -0.71 -0.01", "C 2.46 -1.42 0.00", "C 2.45 1.42 -0.01", "C 3.68 0.71 0.00", "C 1.23 3.54 -0.01", "C 2.46 2.83 0.00", "C 3.68 -0.71 0.00", "C -3.68 0.71 -0.01", "C -2.45 -2.83 0.00", "C -1.23 -3.54 0.00", "C -3.68 -0.71 0.00", "C -2.45 -1.42 -0.01", "C -2.46 1.42 -0.01", "C -1.23 0.71 -0.02", "C -2.45 2.83 -0.01", "C 0.00 -2.83 0.00", "C 1.23 -3.54 0.00", "C -1.23 -0.71 -0.01", "C 0.00 -1.42 -0.01"], "top_of_the_path": ["Bi -0.45 0.78 0.49", "C -0.55 2.32 2.38", "C 1.37 0.59 -0.54", "C -1.31 3.69 0.69", "C -0.11 3.06 1.19", "C 2.51 -2.91 -0.68", "C 1.32 -0.79 -0.80", "C 2.53 -1.49 -0.70", "C 2.47 1.35 -0.15", "C 3.72 0.66 -0.26", "C 1.21 3.52 0.63", "C 2.40 2.76 0.27", "C 3.73 -0.75 -0.47", "C -3.66 0.72 0.64", "C -2.43 -2.89 -0.25", "C -1.22 -3.61 -0.47", "C -3.59 -0.70 0.28", "C -2.41 -1.47 -0.14", "C -2.60 1.62 1.19", "C -1.74 1.63 2.38", "C -2.54 2.98 0.69", "C 0.03 -2.94 -0.70", "C 1.27 -3.62 -0.68", "C -1.20 -0.90 -0.54", "C 0.03 -1.53 -0.80"]}, "run_times": ["relaxation with r²SCAN+rVV10 in our DFT code (2 atoms): 4 s on 8 vCPUs (AMD EPYC).", "starting structures, relaxed by the learned potential PET-MAD-S 1.6 (72 atoms): 62 s on 4 vCPUs (AMD EPYC).", "r²SCAN+rVV10 relaxations in our DFT code, with searches for lower electronic states, 7 runs (72 to 73 atoms): 69 to 554 s each on 16 vCPUs (AMD EPYC).", "a search for resting places and paths, by the learned potential PET-MAD-S 1.6 (73 atoms): 1,237 s on 8 vCPUs (AMD EPYC).", "r²SCAN+rVV10 climbing elastic band in our DFT code, with a search for lower electronic states at its top (73 atoms): 1,932 s on 16 vCPUs (AMD EPYC).", "single points in our DFT code, with searches for lower electronic states, by r²SCAN+rVV10, rev-vdW-DF2, RPBE, 6 runs (1 to 73 atoms): 38 to 1,633 s each on 16 vCPUs (AMD EPYC, AMD EPYC 9755, Intel Xeon 6975P-C).", "HSE06+rVV10 single point in our DFT code, started from r²SCAN+rVV10's, with searches for lower electronic states, 3 runs (1 to 73 atoms): 12 to 34 s each on one H200.", "single points in our DFT code, with searches for lower electronic states, by r²SCAN+rVV10 (72 atoms): 184 s on 16 vCPUs (Intel Xeon).", "HSE06+rVV10 single point in our DFT code, started from r²SCAN+rVV10's, with searches for lower electronic states (72 atoms): 30 s on one H100.", "r²SCAN+rVV10 relaxation of the solid metal in our DFT code (2 atoms): 11 s on 8 vCPUs (AMD EPYC)."]}